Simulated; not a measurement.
{"fragment": "CH3CH2I", "formula": "C2H5I", "covered_by": "I*, 5 in the cell, or 5.0 a nm²", "face": "Rh(111)", "about": "Part of a network of reactions for the thermal atomic layer deposition of Rh on itself. The slab was cut from the crystal at rev-vdW-DF2's lattice (a = 3.811 Å), and is 6.6 Å thick, with its lowest 50% of atoms held. In rev-vdW-DF2's tests of this slab with Cl, CO and an adatom, a finer k-mesh than the energies' moved an energy of adsorption by up to 0.01 eV (0.6%), a wider cell (where the site was the same) by 0.04 eV (2.1%), and more held layers by 0.06 eV (3.0%), where the percentages are of those energies' mean size. The clean slab has no moment in rev-vdW-DF2, but r²SCAN+rVV10 has a magnetic state that is 3 meV an atom lower, which isn't used.", "method": "Plane-wave PAW DFT in our DFT code. rev-vdW-DF2 made the structures and vibrations, from starts that learned potentials proposed, and r²SCAN+rVV10, optB88-vdW and RPBE are single points on those structures. optB88-vdW is close kin to rev-vdW-DF2, so their agreement shows little. RPBE has no dispersion, so it binds large fragments too weakly, to the slab and to each other. A star marks what is adsorbed. Energies are electronic, with no zero-point energy unless they say so. PET-MAD ran with D3 dispersion. The slab is Rh64, with its lowest 32 atoms held, in a cell of 1.01 nm² by 25 Å, with a dipole correction. Its k-mesh is 2×2 shifted for structures and 3×3 shifted for energies, which are extrapolated from a Gaussian smearing of 0.2 eV. Each energy had a search for lower electronic states. rev-vdW-DF2's also tested for a magnet, and the other methods have spin only where it found one. In a bond or a structure the slab's atoms are marked (s) and the layer's (l), and z is from the slab's highest atom under the layer alone. Atoms count as bonded within 1.22 times the sum of their covalent radii plus 0.1 Å, and hollows of different stacking aren't told apart. Wavenumbers are with the slab held still, so by the reduced mass the stretch of a bond to one of its atoms is too low, by up to about half where that atom is much the lighter. The layer is held still too, so the stretch of a heavy atom's bond to one of its light atoms can be several times too low. The layer's copies are spectators, and whatever the equation names is added to them. Every structure has that same count, which stay whole on the slab but are arranged anew, and its energy is taken against the layer alone, as its own search arranged it, which needn't be the lowest way. What is added can squeeze the spectators into the rest of a small cell, which can cost more than on a wide face at this coverage. Only a metal atom that is added, bare or in a complex, may bond to spectators, and not if one of its ligands is their like. Any other bond to one counts as another species, and so as another step. Whether such a layer would form, or last at a process's temperature, isn't tested here.", "the_layer_alone_in_rev-vdW-DF2": {"copies_by_their_bonds": {"I to 3 Rh": 4, "I to 2 Rh": 1}}, "known_errors": ["Against 9 binding energies of H, O and small molecules on Ru, Rh and Ir, derived from measurements, the mean absolute error was 0.33 eV (29% of the mean size) in rev-vdW-DF2, 0.49 (43%) in r²SCAN+rVV10, 0.33 (29%) in optB88-vdW and 0.29 (25%) in RPBE. In rev-vdW-DF2, all of them were too strong. RPBE's error is mostly that of NH₃ and two alkanes, which it binds too weakly or not at all. In rev-vdW-DF2, 7 differences between them of over 0.2 eV (0.61 on average) were 25% off, and 100% had the right sign. So rev-vdW-DF2 missed our pass mark (0.2 eV and 25%, with differences under 50% off and 85% right in sign). Trends between faces are barely tested. No measured case had a halogen, a precursor or a large ligand, or was on Mo or a compound.", "That check is of clean faces. Among spectators only two values were checked, water's binding among O on Ru and CO's barrier to burning among O on Rh (with 0.44 of a layer, against the measured 0.5), and the mean absolute error was 0.18 eV (20% of the mean size) in rev-vdW-DF2, 0.33 (37%) in r²SCAN+rVV10, 0.18 (21%) in optB88-vdW and 0.27 (30%) in RPBE. These are too few for a pass.", "A lower arrangement may exist. A fragment that is no step's reactant has seldom had such a start.", "Of 161 random states and tops on covered faces, a search twice as long from another seed found one lower by over 0.1 eV for 29 (18%), by 1.12 eV at most, and only a higher one for 25. It found one for 1 of the 2 that had none.", "In 14 random cases with no spin in the narrower cells, VASP's r²SCAN+rVV10 gave the saddles' heights over their two ends within 0.008 eV of this program's on average (1.0% of their mean size), and 0.04 eV at worst."], "search": "The learned potential PET-MAD relaxed 72 starts, and then 32 changes to the lowest. Another learned potential relaxed the lowest again. DFT relaxed 3 of the proposed structures.", "reaction": "CH3CH2I(g) → CH3CH2I*", "its_energy_eV": {"covered": {"rev-vdW-DF2": -0.56, "r²SCAN+rVV10": -0.73, "optB88-vdW": -0.62, "RPBE": 0.56, "range": "1.29 eV, 209% of their mean size (0.17 eV without RPBE)", "signs": "differ, but only by RPBE's"}, "clean": {"rev-vdW-DF2": -1.34, "r²SCAN+rVV10": -1.57, "optB88-vdW": -1.32, "RPBE": -0.32}}, "rise_from_the_clean_face_eV": {"rev-vdW-DF2": 0.77, "r²SCAN+rVV10": 0.84, "optB88-vdW": 0.7, "RPBE": 0.87, "range": "0.17 eV, 21% of their mean size (0.14 eV without RPBE)", "signs": "agree"}, "in_rev-vdW-DF2": {"bonded": "I to 1 Rh", "bonded_on_the_clean_face": "I to 3 Rh", "bonds_to_the_slab_Å": {"I8–Rh(s)": [2.74]}, "own_bonds_Å": {"C1–H2": 1.1, "C1–H3": 1.1, "C1–H4": 1.1, "C1–C5": 1.51, "C5–H6": 1.1, "C5–H7": 1.09, "C5–I8": 2.22}, "bader_charge_e": 0.14, "bader_charges_e": {"C1": 0.04, "H2": 0.01, "H3": 0.01, "H4": 0.01, "C5": -0.13, "H6": 0.05, "H7": 0.03, "I8": 0.13}, "work_function_eV": {"the_layer_alone": 4.5, "with_it": 3.96}, "wavenumbers_cm-1": "52 59 69 79 90 151 238 243 442 721 933 935 1029 1154 1207 1359 1414 1430 1443 2932 2988 3001 3018 3064", "to_the_nearest_spectators_Å": ["I8–I(l) 3.80", "I8–I(l) 3.82", "I8–I(l) 3.85"], "structure_Å": "C1 0.00 0.00 5.26; H2 -1.02 0.07 4.86; H3 0.08 -0.92 5.85; H4 0.16 0.85 5.94; C5 1.04 0.05 4.16; H6 0.97 0.94 3.51; H7 2.06 -0.07 4.52; I8 0.75 -1.65 2.78; Rh(s) 1.11 -1.34 0.08; I(l) -0.20 -5.29 2.18; I(l) 3.96 0.31 2.15; I(l) 3.92 -3.77 2.29"}, "run_times": ["a search for a fragment's layers with the learned potential PET-MAD (74 atoms): 710 s on 16 vCPUs (AMD EPYC).", "anneals by molecular dynamics, and relaxations with a learned potential, and not DFT (69 atoms): 116 s on one shared H100.", "relaxations with a learned potential, and not DFT, 2 runs (69 to 77 atoms): 1 to 2 s each on one shared H100.", "rev-vdW-DF2 relaxation of a slab in our DFT code, 7 runs (69 to 77 atoms): 35 to 136 s each on 16 vCPUs (AMD EPYC).", "rev-vdW-DF2 single point on a slab in our DFT code, with a search for lower electronic states, 4 runs (69 to 77 atoms): 20 to 567 s each on 16 vCPUs (AMD EPYC, Intel Xeon).", "a search for a fragment's poses with the learned potential PET-MAD (72 atoms): 374 s on 16 vCPUs (AMD EPYC).", "a search for a fragment's poses among spectators with the learned potential PET-MAD (77 atoms): 210 s on 16 vCPUs (AMD EPYC).", "r²SCAN+rVV10 single point on a slab in our DFT code, with a search for lower electronic states, 2 runs (69 to 77 atoms): 225 to 299 s each on 16 vCPUs (Intel Xeon).", "optB88-vdW single point on a slab in our DFT code, with a search for lower electronic states, 2 runs (69 to 77 atoms): 69 s each on 16 vCPUs (AMD EPYC, Intel Xeon).", "RPBE single point on a slab in our DFT code, with a search for lower electronic states, 2 runs (69 to 77 atoms): 37 to 168 s each on 16 vCPUs (AMD EPYC, Intel Xeon).", "rev-vdW-DF2 force constants of an adsorbate by finite differences in our DFT code, 2 runs (77 atoms): 733 to 798 s each on 16 vCPUs (Intel Xeon)."]}